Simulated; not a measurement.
{"film": "amorphous TiO₂", "gas": "Ne", "method": "Plane-wave PAW DFT in VASP 6.6.1, at Γ, in fixed periodic cells with one neutral molecule or atom of the gas. The learned potential PET-MAD-S 1.6, with D3, proposed the sites and paths, and chose the optimiser's steps. Any structure here was then relaxed on r²SCAN+rVV10's own forces, with a cutoff of 400 eV and VASP's standard PAW datasets for most non-metals. Those settings also gave the vibrations, and leave multiple bonds such as N₂'s about 1% too long. Energies are single points at those structures, with more accurate datasets and a cutoff of 600 eV, in r²SCAN+rVV10, rev-vdW-DF2, PBE0-D3(BJ) and r²SCAN. The last lacks long-range dispersion, and any of them may prefer another site or path than the first's. Spin is assumed to be absent. Energies have no zero-point or thermal term, unless they say so.", "cells": "The film is modelled by 6 periodic cells, with no surface, which were chosen from 8 for a low energy and a wide gap. First the learned potential PET-MAD-S 1.6 quenched them from the melt at a median of about 50 K/ps, with springs to keep hot anions from pairing. r²SCAN, in an earlier build of our DFT code, then aged each by keeping whichever of over 100 local disturbances lowered it, and r²SCAN+rVV10 relaxed it to zero stress. This case tried 5 of them, with their atoms relaxed again in VASP.", "check_against_measurements": "This case has no verdict of its own. r²SCAN+rVV10's medians, with zero-point energy, were compared with measurements by marks that were set beforehand. For He, Ne, H₂, O₂, Ar and N₂ in plain, melt-quenched amorphous SiO₂ they're 0.07 eV from silica glass's heats of solution on average, and five bind too strongly. That passes the mark of 0.1 eV, but is 64% of their mean size, so it shows little more than that they're small. SiO₂ of ordinary density that was built by bond switching does the same.", "known_errors": "These are in r²SCAN+rVV10, with percentages of the values' mean size. A case's cells scatter by 0.12 eV (33%) on average, as a standard deviation, so a median of five is itself rough. In cells of 22 films, nearly all of light elements, eight k-points, relaxing at the final settings, or single points in a second code (our DFT code) each moved the value by at most 0.006 eV (under 2%) on average, as did eight copies of the cell with one molecule, in the learned potential. A harder search from another seed found a site more than 0.05 eV lower in 1 of 30 cells, by 0.38 eV (57% of that one).", "film_alone": {"atoms_in_a_cell": {"O": 72, "Ti": 36}, "density_g_per_cm3": 3.84, "median_gap_at_Γ_eV": {"r²SCAN+rVV10": 3.0, "rev-vdW-DF2": 2.62, "PBE0-D3(BJ)": 4.96, "r²SCAN": 2.99}}, "definitions": "A cell's energy of solution is that of moving one molecule or atom from the vacuum to the lowest site found in that cell, and is negative where it binds. The gas has to stay whole, with no new covalent bond, though it may bind to a metal's ion, and H₂O, NH₃, HF and H₂ to any cation. The potential relaxed it from dozens of starts in each cell, and r²SCAN+rVV10 from the lowest few of those. A real film also has rare sites that cells so small lack, which could hold the first of a gas more tightly. The gas's vibrations are harmonic, with the film held. One whose force constant is negative or under 0.05 eV/Å² is listed as soft, and is raised to that wherever it's used. The film's strain energy is that of its atoms as they stand, with the gas taken away, minus the relaxed film's. Two of the film's atoms count as bonded up to 0.33 Å beyond their covalent radii's sum, but not a metal to a metal, Si or Ge, nor two cations that only share an edge. A bond is listed as broken or made only if their distance also changes by more than 0.5 Å.", "cells_with_a_value": 5, "median_energy_of_solution_eV": {"r²SCAN+rVV10": 0.16, "rev-vdW-DF2": 0.34, "PBE0-D3(BJ)": 0.31, "r²SCAN": 0.31}, "methods_with_dispersion_agree": {"on_the_sign": true, "spread_eV": 0.18, "as_a_percent_of_r²SCAN+rVV10's": 113}, "r²SCAN+rVV10's_median_with_the_gas's_zero-point_energy_eV": 0.19, "by_cell": {"cell 1": {"energy_above_the_free_gas_eV": {"r²SCAN+rVV10": 0.11, "rev-vdW-DF2": 0.31, "PBE0-D3(BJ)": 0.31, "r²SCAN": 0.27}, "r²SCAN+rVV10": {"zero-point_energy_above_the_free_gas's_eV": 0.03, "gas's_wavenumbers_per_cm": [130, 190, 210], "nearest_contacts_Å": "Ne···O 2.56, Ne···O 2.56, Ne···O 2.57, Ne···O 2.68, Ne···Ti 2.69, Ne···O 2.69", "gas's_Bader_charge": -0.04, "from_its_centre_to_the_untouched_film's_nearest_atom_Å": 2.43, "film's_largest_move_Å": "O 0.13", "film's_strain_energy_eV": 0.04, "film's_bonds_changed": "none", "film's_atoms_within_4_Å_of_that_centre": "O 1.52 0.99 -1.81; O -0.01 0.55 2.50; O -0.82 2.33 0.71; O -2.65 0.32 -0.23; Ti -0.10 -2.68 0.21; O 0.92 -1.92 1.64; O 1.44 -2.12 -0.87; Ti 1.57 -0.74 -2.21; O -1.46 -2.20 -1.01; O -1.19 1.83 -1.89; O -0.21 -1.03 -2.74; O -1.46 -2.10 1.50; O 2.49 0.32 1.96; Ti -0.48 -1.23 3.01; Ti -2.52 2.11 -0.14; Ti -3.03 -1.45 -0.08; Ti 0.57 2.37 -2.50; Ti -1.04 2.13 2.63; O -2.65 1.33 2.31; Ti 1.74 0.96 3.47"}}, "cell 2": {"energy_above_the_free_gas_eV": {"r²SCAN+rVV10": -0.05, "rev-vdW-DF2": 0.08, "PBE0-D3(BJ)": 0.08, "r²SCAN": 0.09}, "r²SCAN+rVV10": {"zero-point_energy_above_the_free_gas's_eV": 0.02, "gas's_wavenumbers_per_cm": [50, 150, 160], "nearest_contacts_Å": "Ne···O 2.65, Ne···O 2.73, Ne···O 2.75, Ne···O 2.76, Ne···O 2.78, Ne···O 2.90", "gas's_Bader_charge": -0.03, "from_its_centre_to_the_untouched_film's_nearest_atom_Å": 2.58, "film's_largest_move_Å": "O 0.08", "film's_strain_energy_eV": 0.02, "film's_bonds_changed": "none", "film's_atoms_within_4_Å_of_that_centre": "O -1.34 0.06 2.29; O 2.56 -0.45 -0.84; O -0.81 -0.14 -2.62; O -2.25 -1.49 -0.53; O 1.37 2.42 -0.01; O 2.12 0.87 1.77; Ti 2.80 1.20 -0.06; Ti -1.46 -1.77 -2.12; O 0.25 -2.58 -1.87; O -2.16 2.39 0.67; O 1.26 -1.40 2.82; Ti -2.01 1.69 2.34; Ti -0.40 -1.09 3.38; Ti -2.54 -2.37 1.01; O -0.25 2.57 2.60; O -1.59 2.57 -2.15; Ti 1.51 2.73 2.07; O -0.97 -3.60 0.40; O -3.45 1.10 -1.39; Ti -2.43 1.01 -2.88; O -1.55 -2.46 2.66"}}, "cell 3": {"energy_above_the_free_gas_eV": {"r²SCAN+rVV10": 0.17, "rev-vdW-DF2": 0.35, "PBE0-D3(BJ)": 0.35, "r²SCAN": 0.33}, "r²SCAN+rVV10": {"zero-point_energy_above_the_free_gas's_eV": 0.03, "gas's_wavenumbers_per_cm": [120, 150, 240], "nearest_contacts_Å": "Ne···O 2.44, Ne···O 2.53, Ne···O 2.61, Ne···O 2.70, Ne···O 2.74, Ne···O 2.90", "gas's_Bader_charge": -0.04, "from_its_centre_to_the_untouched_film's_nearest_atom_Å": 2.33, "film's_largest_move_Å": "O 0.12", "film's_strain_energy_eV": 0.05, "film's_bonds_changed": "none", "film's_atoms_within_4_Å_of_that_centre": "O 0.15 1.95 1.47; O -0.91 -2.28 -0.63; O -1.04 -0.41 -2.36; O 1.84 0.09 -1.97; O 0.19 -2.02 1.84; O 2.53 -0.52 1.31; O -2.12 1.97 -0.43; Ti 2.11 1.34 1.75; O -2.47 -0.94 1.59; Ti -1.43 -2.52 1.15; O 2.78 1.42 -0.07; Ti 0.67 -1.03 -2.91; Ti 3.09 -0.48 -0.57; O 2.29 -2.21 -0.52; Ti -0.66 3.20 0.26; O 0.72 3.08 -0.92; Ti -2.23 1.10 -2.19; Ti 1.90 -2.40 1.40; O 1.09 0.62 3.18; O -3.24 -0.44 -1.24; Ti -2.28 -2.05 -1.71; Ti -0.60 1.78 3.23; O -2.49 1.63 2.30; O -1.07 2.31 -2.89; O 0.84 -2.73 -2.60"}}, "cell 4": {"energy_above_the_free_gas_eV": {"r²SCAN+rVV10": 0.16, "rev-vdW-DF2": 0.34, "PBE0-D3(BJ)": 0.3, "r²SCAN": 0.31}, "r²SCAN+rVV10": {"zero-point_energy_above_the_free_gas's_eV": 0.03, "gas's_wavenumbers_per_cm": [130, 170, 200], "nearest_contacts_Å": "Ne···O 2.51, Ne···O 2.53, Ne···O 2.56, Ne···O 2.59, Ne···Ti 2.72, Ne···O 2.74", "gas's_Bader_charge": -0.04, "from_its_centre_to_the_untouched_film's_nearest_atom_Å": 2.39, "film's_largest_move_Å": "O 0.13", "film's_strain_energy_eV": 0.06, "film's_bonds_changed": "none", "film's_atoms_within_4_Å_of_that_centre": "O 1.85 0.80 1.50; O 0.23 -2.27 1.09; O 1.31 0.07 -2.20; O -2.19 1.07 0.88; Ti -2.67 0.01 -0.52; O -1.79 0.88 -1.87; O -2.20 -1.75 -0.36; Ti -0.31 0.33 -2.96; O 1.34 2.60 -0.72; O 2.83 -1.54 0.42; Ti 2.50 -0.71 2.16; Ti 2.43 2.29 0.59; O 0.84 -0.76 3.25; O -0.82 -1.51 -3.02; Ti -1.27 -3.30 0.62; Ti 1.83 -3.13 0.58; O -1.84 -2.16 2.50; O -0.19 2.37 -3.01; Ti 3.01 0.57 -2.41; O 1.80 -3.17 -1.39; O -1.81 3.44 -0.42; O 3.69 1.16 -0.67; O -0.98 -3.59 -1.28; Ti -2.50 2.83 1.10"}}, "cell 5": {"energy_above_the_free_gas_eV": {"r²SCAN+rVV10": 0.21, "rev-vdW-DF2": 0.4, "PBE0-D3(BJ)": 0.36, "r²SCAN": 0.36}, "r²SCAN+rVV10": {"zero-point_energy_above_the_free_gas's_eV": 0.03, "gas's_wavenumbers_per_cm": [120, 170, 220], "nearest_contacts_Å": "Ne···O 2.43, Ne···O 2.56, Ne···O 2.61, Ne···O 2.67, Ne···O 2.74, Ne···O 2.89", "gas's_Bader_charge": -0.04, "from_its_centre_to_the_untouched_film's_nearest_atom_Å": 2.27, "film's_largest_move_Å": "O 0.18", "film's_strain_energy_eV": 0.07, "film's_bonds_changed": "none", "film's_atoms_within_4_Å_of_that_centre": "O 1.57 -1.44 1.17; O 1.20 0.04 -2.27; O -2.60 0.07 -0.23; O -0.35 2.03 1.70; O -1.04 1.99 -1.58; O 1.23 2.48 -0.80; Ti -0.47 2.86 0.04; O -1.35 -0.62 2.50; O -1.70 -1.02 -2.18; Ti 0.40 -1.44 2.54; O -0.93 -2.85 -0.19; Ti -2.34 -1.87 -0.58; Ti 0.63 1.67 -2.55; Ti -2.46 0.75 -2.20; Ti -3.21 1.15 1.19; O 0.29 -2.42 -2.70; O 1.16 0.19 3.50; O 3.35 1.09 1.34; O -2.47 2.84 0.39; O 2.36 -2.63 -1.39; Ti 0.25 1.80 3.35; Ti 2.64 -2.74 0.53; Ti 2.13 -1.46 -2.98; O -0.33 -3.04 2.49; Ti 0.40 -3.68 -1.38; O -1.06 0.74 -3.74"}}}, "run_times": ["r²SCAN+rVV10 relaxation and vibrations of the free gas, in VASP (1 atoms): 50 s on 16 vCPUs (AMD EPYC).", "single points in r²SCAN+rVV10, then rev-vdW-DF2, then r²SCAN, then PBE0-D3(BJ), in VASP, 16 runs (1 to 109 atoms): 209 to 10,439 s each on 16 vCPUs (AMD EPYC, Intel Xeon).", "r²SCAN+rVV10 relaxation of the film alone, in VASP, 10 runs (108 atoms): 381 to 1,286 s each on 16 vCPUs (AMD EPYC, Intel Xeon).", "the search for sites and paths with the learned potential PET-MAD-S 1.6, 5 runs (109 atoms): 2,536 to 4,530 s each on 16 vCPUs (AMD EPYC).", "r²SCAN+rVV10 relaxation of the gas at a site, in VASP, 11 runs (109 atoms): 317 to 911 s each on 16 vCPUs (AMD EPYC, Intel Xeon).", "r²SCAN+rVV10 search for the saddle at a top, in VASP, 26 runs (109 atoms): 538 to 2,997 s each on 16 vCPUs (AMD EPYC, Intel Xeon).", "r²SCAN+rVV10 relaxations from both sides of the highest top, in VASP, 5 runs (109 atoms): 2,077 to 5,077 s each on 16 vCPUs (AMD EPYC, Intel Xeon).", "single points in r²SCAN+rVV10, in VASP, 10 runs (108 atoms): 470 to 1,057 s each on 16 vCPUs (AMD EPYC, Intel Xeon).", "r²SCAN+rVV10 vibrations of the gas in the held film, in VASP, 10 runs (109 atoms): 597 to 1,550 s each on 16 vCPUs (AMD EPYC, Intel Xeon)."]}